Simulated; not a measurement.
{"formula": "ZnMnAl4Se8", "space_group": "P-4", "property": "band gap and magnetic moments under pressure", "method": {"name": "r²SCAN+rVV10, from cells of slightly less and more volume with the shape and atoms relaxed, at 0 K", "program": "dft", "known_error": "In our tests of r²SCAN on nine mostly stiff crystals without moments, the gap's dE/d ln V was on average 1.0 eV from the measured one and its dE/dP 7 meV per GPa, though a soft crystal's error per GPa can be many times that, and those tests say nothing of a magnet's slopes."}, "notes": ["The remaining notes are on the crystal's structure and ground state.", "Without a U, the gap in r²SCAN+rVV10 of a compound with moments on an open d shell can be several times too narrow.", "r²SCAN+rVV10 can choose the wrong magnetic order, or give one to a crystal that really has none."], "caution": "Some of these results are doubtful; see the notes after them.", "structure": {"cell": {"a": 5.595, "c": 10.819}, "sites": [["Zn", "1a", 0, 0, 0], ["Mn", "1d", 0.5, 0.5, 0.5], ["Al", "1b", 0, 0, 0.5], ["Al", "1c", 0.5, 0.5, 0], ["Al", "2g", 0, 0.5, 0.2479], ["Se", "4h", 0.2334, 0.2468, 0.6348], ["Se", "4h", 0.2481, 0.7372, 0.8689]], "relaxed_in": "r²SCAN+rVV10", "starting_structure": "a calculated one, made by putting other elements into a structure from the Materials Project or the Crystallography Open Database and relaxing it with the learned potential PET-OMat"}, "values": {"gap_slope_with_pressure_meV_per_GPa": null, "gap_slope_with_log_volume_eV": null, "least_direct_gap_slope_with_log_volume_eV": null, "log_moment_slope_with_log_volume": 0.03, "hydrostatic_bulk_modulus_GPa": 44.3}, "ground_state": {"method": "r²SCAN+rVV10", "program": "dft", "energy_above_hull_meV_per_atom": 1, "band_gap_eV": 2.62, "magnetic_order": "antiferromagnetic"}, "notes_on_the_results": {"notes": ["With 2% less and more volume (steps of 0.02 in ln V), and the shape and atoms relaxed, in the same magnetic order, the pressure changes by +0.93 and −0.85 GPa, which is a bulk modulus of 44.3 GPa. Each 1% of volume changes a by 0.37% and c by 0.25%.", "The r²SCAN+rVV10 gap changes by +21 meV when squeezed and by −34 meV when stretched. Those make no single slope. The squeezed side alone gives a dE/d ln V of −1.06 eV and the stretched side −1.72, and neither counts as a result.", "The least direct gap changes by +26 meV when squeezed and by −37 meV when stretched. Those make no single slope. The squeezed side alone gives a dE/d ln V of −1.29 eV and the stretched side −1.86, and neither counts as a result.", "The integral of the spin density's size, which is 0.36 μB per atom, changes by −0.07% when squeezed and by +0.06% when stretched, so d ln m/d ln V is 0.03."]}, "run_times": {"this_property": ["r²SCAN+rVV10 relaxation in a fixed cell, 7 runs (28 atoms, 64 k-points, spin-polarised): from 92 s (3 steps) to 2.6 min (4 steps) on 16 vCPUs (AMD EPYC), summing to 14 min.", "r²SCAN+rVV10 single point with band energies, 3 runs (28 atoms, 64 k-points, bands at 28 k-points, spin-polarised): 80 s to 1.8 min each on 16 vCPUs (AMD EPYC), summing to 4.7 min.", "Together these used 4.9 vCPU-hours."]}}